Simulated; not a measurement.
{"formula": "CaAl2(CO3)2(OH)4·4H2O", "space_group": "P-1", "property": "electric field gradients and quadrupole couplings", "method": {"name": "r²SCAN+rVV10", "program": "dft", "known_error": "In our tests on 74 crystals, 83 quadrupole couplings of various elements lay typically 10% from the measured ones, and within 25% four times in five, though small ones can be far off."}, "notes": ["The gradients are for atoms at rest. Vzz is the tensor's principal value of largest size. A coupling is the size of eQVzz/h, for the isotope's tabulated quadrupole moment Q (Stone, IAEA, INDC(NDS)-0833, 2021). A site's number counts its element's sites in the structure's order.", "Our tests had no ²H. Where water or a CH₃, NH₃ or NH₄ group turns, a measured coupling is an average, and can be far smaller.", "The remaining notes are on the crystal's structure and ground state.", "The gap in r²SCAN+rVV10 is typically 20 to 30% too narrow, by our tests."], "caution": "Some of these results are doubtful; see the notes after them.", "values": {"sites": {"Ca": {"Vzz_1e21_V_per_m2": 1.9, "asymmetry": 0.38, "isotope": "43Ca", "quadrupole_coupling_size_MHz": 1.88, "highest_NQR_line_MHz": 0.397}, "Al1": {"Vzz_1e21_V_per_m2": 1.36, "asymmetry": 0.52, "Vzz_axis": "towards a neighbouring O", "isotope": "27Al", "quadrupole_coupling_size_MHz": 4.82, "highest_NQR_line_MHz": 1.38}, "Al2": {"Vzz_1e21_V_per_m2": -0.73, "asymmetry": 0.61, "Vzz_axis": "at 69° to its shortest bond (to O)", "isotope": "27Al", "quadrupole_coupling_size_MHz": 2.57, "highest_NQR_line_MHz": 0.725}, "H1": {"Vzz_1e21_V_per_m2": 2.64, "asymmetry": 0.12, "isotope": "2H", "quadrupole_coupling_size_MHz": 0.182, "highest_NQR_line_MHz": 0.142}, "H2": {"Vzz_1e21_V_per_m2": 3.53, "asymmetry": 0.1, "isotope": "2H", "quadrupole_coupling_size_MHz": 0.244, "highest_NQR_line_MHz": 0.189}, "H3": {"Vzz_1e21_V_per_m2": 3.25, "asymmetry": 0.12, "isotope": "2H", "quadrupole_coupling_size_MHz": 0.224, "highest_NQR_line_MHz": 0.175}, "H4": {"Vzz_1e21_V_per_m2": 3.57, "asymmetry": 0.09, "isotope": "2H", "quadrupole_coupling_size_MHz": 0.247, "highest_NQR_line_MHz": 0.191}, "H5": {"Vzz_1e21_V_per_m2": 2.92, "asymmetry": 0.02, "isotope": "2H", "quadrupole_coupling_size_MHz": 0.202, "highest_NQR_line_MHz": 0.153}, "H6": {"Vzz_1e21_V_per_m2": 3.14, "asymmetry": 0.04, "isotope": "2H", "quadrupole_coupling_size_MHz": 0.217, "highest_NQR_line_MHz": 0.165}, "H7": {"Vzz_1e21_V_per_m2": 3.34, "asymmetry": 0.03, "isotope": "2H", "quadrupole_coupling_size_MHz": 0.23, "highest_NQR_line_MHz": 0.175}, "H8": {"Vzz_1e21_V_per_m2": 3.41, "asymmetry": 0.04, "isotope": "2H", "quadrupole_coupling_size_MHz": 0.236, "highest_NQR_line_MHz": 0.179}, "H9": {"Vzz_1e21_V_per_m2": 3.09, "asymmetry": 0.12, "isotope": "2H", "quadrupole_coupling_size_MHz": 0.214, "highest_NQR_line_MHz": 0.167}, "H10": {"Vzz_1e21_V_per_m2": 2.87, "asymmetry": 0.14, "isotope": "2H", "quadrupole_coupling_size_MHz": 0.198, "highest_NQR_line_MHz": 0.156}, "H11": {"Vzz_1e21_V_per_m2": 3.25, "asymmetry": 0.11, "isotope": "2H", "quadrupole_coupling_size_MHz": 0.225, "highest_NQR_line_MHz": 0.175}, "H12": {"Vzz_1e21_V_per_m2": 3.66, "asymmetry": 0.1, "isotope": "2H", "quadrupole_coupling_size_MHz": 0.253, "highest_NQR_line_MHz": 0.196}, "C1": {"Vzz_1e21_V_per_m2": 2.83, "asymmetry": 0.33}, "C2": {"Vzz_1e21_V_per_m2": 2.82, "asymmetry": 0.38}, "O1": {"Vzz_1e21_V_per_m2": 12.6, "asymmetry": 0.47, "isotope": "17O", "quadrupole_coupling_size_MHz": 7.81, "highest_NQR_line_MHz": 2.25}, "O2": {"Vzz_1e21_V_per_m2": -11.2, "asymmetry": 0.97, "isotope": "17O", "quadrupole_coupling_size_MHz": 6.94, "highest_NQR_line_MHz": 1.85}, "O3": {"Vzz_1e21_V_per_m2": 12.9, "asymmetry": 0.75, "isotope": "17O", "quadrupole_coupling_size_MHz": 8.0, "highest_NQR_line_MHz": 2.21}, "O4": {"Vzz_1e21_V_per_m2": -12.9, "asymmetry": 0.75, "isotope": "17O", "quadrupole_coupling_size_MHz": 7.98, "highest_NQR_line_MHz": 2.2}, "O5": {"Vzz_1e21_V_per_m2": 8.71, "asymmetry": 0.32, "isotope": "17O", "quadrupole_coupling_size_MHz": 5.39, "highest_NQR_line_MHz": 1.59}, "O6": {"Vzz_1e21_V_per_m2": 9.35, "asymmetry": 0.35, "isotope": "17O", "quadrupole_coupling_size_MHz": 5.79, "highest_NQR_line_MHz": 1.7}, "O7": {"Vzz_1e21_V_per_m2": -12.3, "asymmetry": 0.85, "isotope": "17O", "quadrupole_coupling_size_MHz": 7.62, "highest_NQR_line_MHz": 2.07}, "O8": {"Vzz_1e21_V_per_m2": -12.4, "asymmetry": 0.92, "isotope": "17O", "quadrupole_coupling_size_MHz": 7.65, "highest_NQR_line_MHz": 2.05}, "O9": {"Vzz_1e21_V_per_m2": 9.6, "asymmetry": 0.37, "isotope": "17O", "quadrupole_coupling_size_MHz": 5.94, "highest_NQR_line_MHz": 1.74}, "O10": {"Vzz_1e21_V_per_m2": 9.97, "asymmetry": 0.44, "isotope": "17O", "quadrupole_coupling_size_MHz": 6.17, "highest_NQR_line_MHz": 1.79}, "O11": {"Vzz_1e21_V_per_m2": -11.9, "asymmetry": 0.96, "isotope": "17O", "quadrupole_coupling_size_MHz": 7.35, "highest_NQR_line_MHz": 1.96}, "O12": {"Vzz_1e21_V_per_m2": 12.9, "asymmetry": 0.64, "isotope": "17O", "quadrupole_coupling_size_MHz": 7.99, "highest_NQR_line_MHz": 2.24}, "O13": {"Vzz_1e21_V_per_m2": -12.3, "asymmetry": 0.86, "isotope": "17O", "quadrupole_coupling_size_MHz": 7.62, "highest_NQR_line_MHz": 2.06}, "O14": {"Vzz_1e21_V_per_m2": 13.3, "asymmetry": 0.71, "isotope": "17O", "quadrupole_coupling_size_MHz": 8.22, "highest_NQR_line_MHz": 2.28}}}, "structure": {"cell": {"a": 5.628, "b": 6.351, "c": 14.445, "alpha": 82.27, "beta": 84.13, "gamma": 85.4}, "sites": [["Ca", "2i", 0.1888, 0.391, 0.3956], ["Al", "2i", 0.0553, 0.305, 0.7986], ["Al", "2i", 0.4472, 0.6971, 0.2015], ["H", "2i", 0.0976, -0.0049, 0.3114], ["H", "2i", 0.1287, 0.9089, 0.6315], ["H", "2i", 0.0931, 0.827, 0.4492], ["H", "2i", 0.1491, 0.2523, 0.0396], ["H", "2i", 0.1832, 0.0139, 0.1688], ["H", "2i", 0.2188, 0.3911, 0.1804], ["H", "2i", 0.2637, 0.577, 0.8634], ["H", "2i", 0.3028, -0.0047, 0.8612], ["H", "2i", 0.3161, 0.712, 0.4929], ["H", "2i", 0.3653, 0.6941, 0.7196], ["H", "2i", 0.4107, 0.232, 0.071], ["H", "2i", 0.435, 0.9244, 0.7084], ["C", "2i", 0.2414, 0.7393, 0.0272], ["C", "2i", 0.3456, 0.3263, 0.62], ["O", "2i", 0.0274, 0.7259, 0.0693], ["O", "2i", 0.0449, 0.0637, 0.3692], ["O", "2i", 0.1337, 0.3493, 0.6629], ["O", "2i", 0.1428, 0.6992, 0.4911], ["O", "2i", 0.1731, 0.8874, 0.2171], ["O", "2i", 0.2068, 0.4962, 0.2255], ["O", "2i", 0.2402, 0.23, 0.0947], ["O", "2i", 0.2719, 0.7646, 0.9382], ["O", "2i", 0.2834, 0.5013, 0.8078], ["O", "2i", 0.3191, 0.1043, 0.8065], ["O", "2i", 0.3764, 0.2932, 0.5353], ["O", "2i", 0.4265, 0.727, 0.0736], ["O", "2i", 0.4315, 0.8067, 0.6714], ["O", "2i", 0.469, 0.6595, 0.3347]], "relaxed_in": "r²SCAN+rVV10", "starting_structure": "a measured one from the Crystallography Open Database"}, "ground_state": {"method": "r²SCAN+rVV10", "program": "dft", "energy_above_hull_meV_per_atom": 0, "magnetic_order": "none"}, "notes_on_the_results": {"notes": ["By Löwdin's projections, Al1's p orbital along the axis of Vzz holds 0.41 electrons, and the two across it 0.40 each on average; Al2's p orbital along the axis of Vzz holds 0.41 electrons, and the two across it 0.41 each on average. These counts move charge from anions to cations, so they compare only between sites with like neighbours, and to about 0.03 electron. In our tests an imbalance of under 0.2 electron followed the gradient poorly.", "Where the asymmetry is near 1, Vzz's sign and axis say little.", "The remaining notes are on the crystal's structure and ground state.", "Its volume ends 6% smaller than in the measured structure from which it began. The calculation leaves out thermal and zero-point expansion."]}, "run_times": {"this_property": ["r²SCAN+rVV10 single point with electric field gradients (62 atoms, 80 k-points): 30 s on 16 vCPUs (Intel Xeon).", "r²SCAN+rVV10 single point (62 atoms, 80 k-points): 35 s on 16 vCPUs (AMD EPYC).", "Together these used 17 vCPU-minutes."]}}